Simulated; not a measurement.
{"formula": "GeNTe", "space_group": "Cm", "property": "relaxed structure and formation energy", "method": {"name": "r²SCAN+rVV10", "program": "dft", "known_error": "On layered crystals in our tests, it missed measured formation enthalpies by 0.08 eV per atom and volumes by 1.9% on average. Its competing phases and elements may have used any of our builds. Put on one zero, their energies agreed within 0.13 meV per atom in nine of ten, but about one magnetic run in fifty ended in another state."}, "notes": ["DFT took every step of the relaxation. No distortion of lower symmetry was looked for, except any that an order of spins or orbitals brings, so the crystal may be unstable against one.", "The values with spin–orbit coupling rest on a further run, with no atom moved. All the others leave it out.", "The hull is built from a list of measured and predicted phases of these elements, in the same method. Most of those were relaxed by a learned potential and then loosely by DFT, which in a few left the potential's cell as it was.", "A label such as Ge1 counts that element's sites, in the structure's order.", "Our list of phases has no other structure of this formula, so none was compared.", "The gap in r²SCAN+rVV10 is typically 20 to 30% too narrow, by our tests.", "With spin–orbit coupling a gap in r²SCAN+rVV10 is usually too narrow, so it needn't be nearer the real one than the gap without."], "caution": "Some of these results are doubtful; see the notes after them.", "structure": {"cell": {"a": 6.757, "b": 3.906, "c": 13.755, "beta": 102.29}, "sites": [["Ge", "2a", 0, 0, 0], ["Ge", "2a", 0.121, 0, 0.5096], ["N", "2a", 0.481, 0, 0.2263], ["N", "2a", 0.6255, 0, 0.2804], ["Te", "2a", 0.2836, 0, 0.8852], ["Te", "2a", 0.5042, 0, 0.6245]], "relaxed_in": "r²SCAN+rVV10", "before_relaxation": {"source": "a calculated one from the Alexandria database", "space_group": "Cm", "cell": {"a": 6.859, "b": 3.962, "c": 15.348, "beta": 96.64}, "sites": [["Ge", "2a", 0, 0, 0], ["Ge", "2a", 0.2327, 0, 0.5302], ["N", "2a", 0.545, 0, 0.2394], ["N", "2a", 0.6743, 0, 0.2905], ["Te", "2a", 0.307, 0, 0.8978], ["Te", "2a", 0.5923, 0, 0.6324]]}}, "values": {"formation_energy_eV_per_atom": 0.03, "energy_above_hull_meV_per_atom": 173, "cohesive_energy_eV_per_atom": 3.76, "band_gap_eV": 1.26, "gap_is_direct": false, "least_direct_gap_eV": 1.88, "density_g_per_cm3": 4.01, "volume_Å3_per_atom": 29.56, "magnetic_order": "none", "formation_energy_with_spin_orbit_eV_per_atom": 0.035, "band_gap_with_spin_orbit_eV": 1.14, "least_direct_gap_with_spin_orbit_eV": 1.76, "dimensions_of_bonding": 2, "is_polar": true, "nearest_neighbours_Å": {"N–N": 1.09, "Ge–Te": 2.73}, "neighbours": {"Ge1": "3 Te at 2.73 Å [GeTe₃ trigonal pyramid]", "Ge2": "3 Te at 2.73 Å [GeTe₃ trigonal pyramid]", "N1": "1 N at 1.09 Å", "N2": "1 N at 1.09 Å", "Te1": "3 Ge at 2.73 Å", "Te2": "3 Ge at 2.73 Å"}, "shortest_distances_of_other_pairs_Å": {"Ge–Ge": 3.9}, "lowest_mixture_of_other_formulas": [{"formula": "Ge3N4", "space_group": "P6_3/m", "share_of_atoms": 0.583, "formation_energy_eV_per_atom": -0.226, "structure_is_from": "the Materials Project"}, {"formula": "Te", "share_of_atoms": 0.25}, {"formula": "GeTe", "space_group": "R-3m", "share_of_atoms": 0.167, "formation_energy_eV_per_atom": -0.069, "structure_is_from": "Alexandria"}], "energy_above_that_mixture_meV_per_atom": 173}, "notes_on_the_results": {"notes": ["The crystal's relaxation moved far from the starting structure.", "Through its 3 Te, each Ge shares corners with 6 Ge (Ge–Te–Ge 91°). That count leaves out N.", "The strongest bonds, judged by their lengths, form layers and separate N₂ groups, and the shortest contact between those is N–N at 3.30 Å. That joins two of one kind of part, and not parts of different kinds.", "The formation energy is relative to diamond Ge, N₂ molecules and trigonal Te.", "No moments survive from a start with parallel spins.", "The band gap is indirect, from Γ to a point near k = (0.69, 0, −0.26). The least direct gap lies at Γ. Here k is in the reciprocal axes of the conventional cell."]}, "run_times": {"relaxation_and_ground_state": ["The learned potential PET-MAD, first guess at the structure, which DFT may not use (6 atoms): 15 s on 4 vCPUs (AMD EPYC).", "r²SCAN+rVV10 single point, 3 runs (6 atoms): from 8 s (36 k-points) to 18 s (48 k-points, spin-polarised) on 4 vCPUs (AMD EPYC), summing to 43 s.", "r²SCAN+rVV10 relaxation, 6 runs (6 atoms): from 11 s (36 k-points, 2 steps) to 38 s (48 k-points, 12 steps) on 4 vCPUs (AMD EPYC), summing to 2.1 min.", "r²SCAN+rVV10 relaxation, 2 runs (6 atoms, 240 k-points): 10 s (4 steps) and 15 s (7 steps) on 16 vCPUs (AMD EPYC).", "r²SCAN+rVV10 single point with band energies, 3 runs (6 atoms, 64 k-points): from 11 s (bands at 31 k-points) to 19 s (bands at 103 k-points) on 4 vCPUs (AMD EPYC), summing to 41 s.", "r²SCAN+rVV10+SOC single point with band energies, 2 runs (6 atoms, 36 k-points): 8 s (bands at 12 k-points) and 15 s (with a search for the band edges over many further k-points) on 16 vCPUs (AMD EPYC).", "Together these used 28 vCPU-minutes."]}}